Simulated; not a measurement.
{"material": "amorphous Zn₅₃Ga₃₉Sn₈ oxide", "nominal_atomic_percent": {"Ga": 17.14, "O": 56.04, "Sn": 3.52, "Zn": 23.3}, "how_its_cells_were_made": "The learned potential PET-MAD-S 1.6 cooled 6 melts of about 99 atoms (starting temperature 2700 to 3500 K) at 58 to 77 K/ps, with its pressure corrected to DFT's, to 45% of their starting temperature, and then to 300 K in a few ps. VASP, in r²SCAN+rVV10 without spin, then relaxed each glass's atoms and volume at 0 K. Springs kept the hot anions from pairing. So fast a quench leaves more disorder than a real glass has, and the composition may really crystallise or unmix.", "cell": "Number 4 of 6. One cell's values scatter about the glass's.", "atoms_in_the_cell": {"Ga": 16, "O": 55, "Sn": 4, "Zn": 23}, "structure": {"method": "A learned potential's quench, last relaxed in r²SCAN+rVV10 by our DFT code.", "cubic_cell_side_angstrom": 10.652, "positions_angstrom": {"Ga": [[4.06, 8.96, 1.58], [1.69, 4.76, 5.61], [2.35, 5.83, 2.61], [5.13, 1.05, 2.03], [3.35, 2.84, 4.47], [8.2, 8.29, 5.37], [0.18, 2.4, 9.6], [10.27, 4.28, 1.4], [2.79, 0.16, 3.88], [7.44, 10.1, 2.84], [6.4, 3.11, 5.38], [3.27, 10.33, 6.62], [8.57, 3.99, 8.95], [2.82, 2.56, 7.87], [9.54, 9.92, 0.62], [6.61, 9.75, 10.28]], "O": [[6.35, 1.01, 3.44], [2.57, 7.79, 1.49], [10.5, 8.42, 1.32], [8.96, 5.41, 7.89], [2.17, 4.27, 3.86], [6.43, 1.65, 6.4], [1.64, 2.53, 0.21], [1.35, 10.62, 2.67], [4.95, 6.5, 8.61], [0.02, 4.09, 5.94], [9.94, 9.94, 7.51], [8.08, 3.65, 4.78], [9.32, 2.43, 8.2], [6.29, 10.26, 1.34], [9.58, 3.61, 10.49], [3.43, 1.7, 2.84], [1.1, 4.07, 8.84], [1.14, 5.37, 1.04], [10.36, 2.93, 2.61], [2.96, 3.55, 6.28], [6.16, 5.55, 2.94], [6.8, 4.0, 9.29], [5.04, 9.84, 6.44], [1.72, 9.57, 10.19], [6.95, 0.79, 9.33], [10.52, 1.23, 5.05], [9.15, 5.56, 2.12], [5.33, 9.3, 9.07], [8.43, 6.53, 4.66], [9.8, 8.8, 4.52], [3.72, 0.9, 8.11], [7.02, 9.34, 4.49], [5.02, 3.57, 4.19], [4.46, 7.18, 6.13], [2.68, 8.98, 7.84], [4.04, 9.5, 3.35], [5.47, 2.59, 1.11], [3.73, 5.06, 1.1], [5.31, 7.85, 0.84], [3.7, 6.51, 3.66], [8.01, 8.25, 2.27], [2.57, 6.47, 9.62], [1.21, 1.56, 8.06], [10.6, 7.27, 9.14], [3.85, 3.67, 9.0], [1.66, 6.21, 6.74], [7.71, 8.04, 7.1], [0.9, 6.89, 3.43], [3.84, 0.01, 0.8], [10.17, 0.6, 10.1], [8.99, 0.15, 2.12], [8.34, 9.16, 10.04], [6.17, 4.78, 6.29], [3.29, 1.15, 5.35], [2.1, 9.52, 5.23]], "Sn": [[9.61, 7.31, 3.05], [1.21, 7.67, 10.61], [2.44, 4.35, 10.34], [3.19, 7.05, 7.7]], "Zn": [[10.58, 2.24, 6.71], [4.49, 6.49, 10.5], [5.12, 4.11, 2.17], [0.12, 10.02, 5.68], [6.51, 7.18, 2.14], [10.36, 1.03, 3.09], [8.76, 0.57, 8.57], [5.8, 8.21, 7.41], [9.1, 8.22, 8.42], [9.96, 3.24, 4.4], [1.33, 8.71, 2.82], [5.67, 0.6, 7.83], [2.23, 1.07, 1.22], [3.54, 10.04, 9.51], [5.43, 4.66, 8.1], [8.17, 5.28, 6.18], [3.53, 8.11, 4.69], [0.8, 10.28, 8.68], [5.94, 0.2, 5.1], [6.32, 2.41, 10.15], [0.22, 5.63, 8.04], [5.03, 5.63, 4.79], [7.87, 4.9, 3.38]]}}, "density": {"method": "The volume that VASP's r²SCAN+rVV10 gave after the learned potential's quench.", "known_error": "It was 4% from the measured density (root mean square) in 45 oxide glasses and dense films.", "g_per_cm3": 5.46}, "thermal_conductivity": {"method": "Calculated by the harmonic theory of Allen and Feldman, in r²SCAN+rVV10 without spin, by our plane-wave PAW DFT code. That relaxed the cell's atoms again at its volume, to 0.003 eV/Å, and found its force constants by perturbation theory, at 500 eV and Γ. They were interpolated to 4×4×4 wavevectors, with the long-ranged forces of the Born charges. A mode's diffusivity sums its couplings to the others by the heat flux, and we gave that sum's delta function a Gaussian's standard deviation of 1 meV, which is four spacings of the lower half of the modes. The modes have Bose–Einstein statistics, and the structure is frozen at every temperature. Anharmonicity, the long free paths of sound waves, any electrons' heat and a film's interfaces are left out.", "known_error": "It usually reads low, and it failed its check on films. For about 55 bulk oxide glasses at room temperature, it gave a median 0.8 of the measured value, and 0.65 to 1.1 for eight in ten. About a quarter of those were measured as diffusivities, which we multiplied by our own heat capacities. For 19 oxide and nitride films the median was 0.8 too, but that range was 0.5 to 1.6, and it predicted the changes between one laboratory's films no better than assuming none. In–Zn and In–Ga–Zn oxides read 0.45 to 0.75, and no oxide of Hf or Zr could be checked. Other temperatures are nearly unchecked, and the cold values can be much lower still, as Si₃N₄'s was at 100 K.", "at_300_k_w_per_m_k": 0.757, "along_x_y_and_z_at_300_k_w_per_m_k": [0.715, 0.733, 0.823], "by_temperature_w_per_m_k": {"100 K": 0.437, "150 K": 0.567, "200 K": 0.654, "250 K": 0.715, "300 K": 0.757, "400 K": 0.808, "500 K": 0.836, "600 K": 0.853}}, "dielectric_response": {"method": "Perturbation theory in r²SCAN+rVV10 by our DFT code, on a shifted 2×2×2 mesh, with the ions' part from the harmonic modes at Γ. One soft mode can dominate that part in a cell.", "known_error": "These weren't themselves checked against measurements. In 356 oxide cells both constants were a median 2% above those of a method in VASP, whose static constant erred by about 25% against measured oxides. That one was 1.6 to 1.8 times too high for five of nine films with much La or Zr, and only 0.4 to 0.6 of the four highest measured constants, those of Nb₂O₅, SrTa₂O₆, LaLuO₃ and a bismuth borate.", "electronic_dielectric_constant": 3.85, "static_dielectric_constant": 11.7, "mean_born_charges_e": {"Ga": 2.91, "O": -2.0, "Sn": 3.82, "Zn": 2.1}}, "run_times": ["r²SCAN+rVV10 relaxation, perturbation theory with a field and Allen–Feldman sums in our DFT code (98 atoms): 659 s on 16 vCPUs (Intel Xeon)."]}